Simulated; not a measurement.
{"formula": "Sc4CoGa", "space_group": "C2/c", "property": "magnetic moments under pressure", "method": {"name": "r²SCAN, from cells of slightly less and more volume with the shape and atoms relaxed, at 0 K", "program": "dft", "known_error": "In our tests of r²SCAN on three strongly magnetic metals, the net moment's fall with pressure was within 12% of the measured one in two of them, but three times too small in YFe₂, and in 29 crystals whose d ln m/d ln V was 1 or more, another meta-GGA found no magnetic order in half, and typically differed by a factor of two in the rest."}, "notes": ["The remaining notes are on the crystal's structure and ground state.", "r²SCAN puts the magnetic metals Cr, Fe and Co too low in energy beside many of their compounds, so one that has been made can seem unstable, most of all where that element is among its competing phases.", "r²SCAN can give a metal moments that are too large, or that the real one lacks, and can choose the wrong order."], "caution": "Some of these results are doubtful; see the notes after them.", "values": {"log_moment_slope_with_log_volume": 1.37, "hydrostatic_bulk_modulus_GPa": 61.6}, "structure": {"cell": {"a": 8.123, "b": 12.229, "c": 5.476, "beta": 114.76}, "sites": [["Sc", "8f", 0.1145, 0.1721, 0.0716], ["Sc", "8f", 0.2145, 0.4314, 0.3288], ["Co", "4e", 0, 0.0006, 0.25], ["Ga", "4e", 0, 0.6308, 0.25]], "relaxed_in": "r²SCAN", "starting_structure": "a guess, made by putting other elements into a known structure and scaling its cell"}, "ground_state": {"method": "r²SCAN", "program": "dft", "energy_above_hull_meV_per_atom": 84, "magnetic_order": "ferrimagnetic"}, "notes_on_the_results": {"notes": ["With 2% less and more volume (steps of 0.02 in ln V), and the shape and atoms relaxed, in the same magnetic order, the pressure changes by +1.29 and −1.18 GPa, which is a bulk modulus of 61.6 GPa. Each 1% of volume changes a by 0.41%, b by 0.40% and c by 0.37%, and the angles too.", "The integral of the spin density's size, which is 0.45 μB per atom, changes by −2.65% when squeezed and by +2.83% when stretched, so d ln m/d ln V is 1.37. The net moment changes by −0.035 and +0.038 μB per formula unit.", "In this method a strain lowers the structure's energy, so it is mechanically unstable, and these results are for it with its symmetry kept."]}, "run_times": {"this_property": ["r²SCAN relaxation in a fixed cell, 9 runs (12 atoms, 360 k-points, spin-polarised): from 1.9 min (2 steps) to 4.5 min (4 steps) on 16 vCPUs (Intel Xeon), summing to 25 min."]}}